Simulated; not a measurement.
{"series": "XPS lines: Interstitial H, in a stack of monoclinic HfO₂(001) between Ti₃AlC(001) electrodes, by its depth", "what_changes": "its depth. The atom with the hole differs too, as each member says", "about": "These values are gathered from the members' own records, and the series may have further members that aren't given here. A pair of members is compared in the methods that have both. The methods disagree on it if two put it in opposite orders, each by more than any stated margin, and it's otherwise too close to tell if one is within that margin. Signs are counted likewise. A percentage is null where the mean size is within the margin. Agreement between methods doesn't show that they're right.", "quantities": [{"quantity": "the change that the defect makes in an atom's Ti 2p binding energy, in eV", "methods_and_checks": ["XPS binding energies by ΔSCF in VASP 6.6.1, with plane waves to 420 eV and PAW potentials, in the meta-GGA r²SCAN, the meta-GGA LAK and the GGA PBEsol, each self-consistent. A binding energy is the total energy with one core electron taken from one atom, less the ground state's, with the atoms held. The valence electrons relax about the hole. The hole is spherical and has no spin, and the other core electrons are frozen, so there are no multiplets, spin–orbit splittings, satellites or widths. The structures were relaxed beforehand in our DFT code's r²SCAN. The runs have the one k-point (¼, ¼, 0), 0.2 eV of Gaussian smearing and no spin. The electron goes to the Fermi level, so the cell stays neutral. The hole's periodic images are removed by this study's own model of a Gaussian charge between grounded plates, with the oxide's calculated optical permittivity. The metal's electrons screen the hole, partly on its own atom, whose gain is counted in the bands within about 1 eV of the Fermi level. Holes are made only in the metal and within about 5.5 Å of it, since in so small a cell a further one and its images can pull the oxide's conduction band down to the Fermi level. The defect has the lowest form that a search found near its site, from starts that were built by rule or proposed by learned potentials. It's named as it was built, and its bonds show what it became. Only a few of the added and near atoms have a hole. Most near ones were picked for a bond to an added atom or for the largest change of their potential in our DFT code, so they aren't typical. The Fermi level sets its charge. Its own images are removed by that model too, with the static permittivity and a charge that is fitted to the far atoms' levels. Each binding energy is calculated as a difference from the same line in a gas, and put on an absolute scale by the measured Ti 2p₃/₂ at 465.4 eV in TiCl₄ (as given in Kahk, Faraday Discuss., 236, 364, 2022). A shift uses no measured value. Against measurements, this study's HSE06 values (r²SCAN's at metals) were off on average by 0.32 eV (28.4%) in 55 shifts of atoms at interfaces or defects (with the right sign in 50 of the 51 of 0.3 eV or more), 0.33 eV (12.1%) in 16 shifts between layers (with the right sign in 16 of the 16 of 0.3 eV or more) and 0.42 eV (42% of a typical shift of 1 eV) in 38 lines counted from another element's or from a metal's Fermi level. Our marks are 25% with nine right signs in ten for each of the first two groups, and 0.5 eV for the third. By those, the first misses. Without GeO₂'s values, whose miss led us to change Ge's PAW file, the first group was 0.29 eV (26.6%) off, and the first misses. 49 more measured values have no calculated one. A measured peak's assignment to a bonding is itself often inferred, and some were measured on another shell, as Ga's and Ge's 3d. As a test of the frozen core, HSE06's shifts between gas molecules were set against all-electron ΔSCF in PySCF: Ti 2p was, in one shift, 0.29 eV (7%) too large. Each value is one atom's, in one small model, and atoms of one bonding differ by a few tenths of an eV in a glass. The core is frozen but for the hole."], "members": [{"member": "interstitial H, 4.1 Å into the electrode from the electrode's outer plane at interface 1: Ti55, bonded to the added H, with bonds to two Al, two C and one H", "r²SCAN": -0.03, "LAK": -0.04, "PBEsol": -0.02}, {"member": "interstitial H, 1.8 Å into the monoclinic HfO₂(001) from the electrode's outer plane at interface 1: Ti86, bonded to the added H, with bonds to three Al, one C, one H and one O", "r²SCAN": 0.03, "LAK": 0.02, "PBEsol": 0.04}], "agreement": {"margin": 0.1, "all methods": {"on_each_member's_sign": {"agree": 0, "disagree": 0, "too_close_to_tell": 2}, "on_each_pair's_order": {"agree": 0, "disagree": 0, "too_close_to_tell": 1}}, "LAK against r²SCAN": {"on_each_member's_sign": {"agree": 0, "disagree": 0, "too_close_to_tell": 2}, "on_each_pair's_order": {"agree": 0, "disagree": 0, "too_close_to_tell": 1}, "mean_difference": -0.01, "mean_absolute_difference_as_percent_of_the_mean_size": null, "mean_absolute_difference_in_changes_between_members_as_percent_of_their_mean_size": null}, "PBEsol against r²SCAN": {"on_each_member's_sign": {"agree": 0, "disagree": 0, "too_close_to_tell": 2}, "on_each_pair's_order": {"agree": 0, "disagree": 0, "too_close_to_tell": 1}, "mean_difference": 0.01, "mean_absolute_difference_as_percent_of_the_mean_size": null, "mean_absolute_difference_in_changes_between_members_as_percent_of_their_mean_size": null}}}]}